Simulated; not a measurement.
{"material": "amorphous Si₀.₆Hf₀.₄O₂ on Ge", "family": "amorphous insulators on silicon, germanium and other cubic channels", "design": {"channel": "Ge", "host": "Si", "guest": "Hf", "share": 0.4, "nitrogen": 0}, "what": "one periodic stack of amorphous Si₀.₆Hf₀.₄O₂ and Ge(001), with two interfaces", "formula": "Hf18Ge88O106Si27", "method": "A stack is periodic, with two abrupt interfaces on Ge(001), and has no native oxide, interlayer, hydrogen or fixed charge. The insulator has just enough extra anions to take the electrons of the faces' cut bonds. The insulator was melted and quenched between the faces by the learned potential PET-MAD, with every mass set to 25 u, under restraints that keep the channel whole, its back bonds free of anions, the anions apart and the film unpolarised. Then r²SCAN relaxed it for up to about eight steps at one k-point, with the channel's inner planes held, and lined up the two sides by the potentials at their atoms. The insulator's edges are medians over 6 cells of the glass alone, which PET-MAD quenched and r²SCAN relaxed. They are from PBE0 with 1/ε∞ of exact exchange, in one snapshot of PET-MAD's zero-point and 300 K vibrations. The channel's edges are HSE06's at r²SCAN's lattice, with the valence edge raised as spin–orbit coupling raises r²SCAN's. The code is our DFT code, but for the channel's lattice and spin–orbit shift and the glass's ε∞, which are VASP's.", "check_against_measurements": {"summary": "This method failed its check, against internal photoemission from one group on 12 channels and photoemission from seven groups on silicon. Between channels, a change in the insulator's conduction edge over the channel's valence edge was 0.68 eV off (root mean square), where 0.5 was allowed and predicting no change gives 0.70. A change of insulator was 0.69 eV off for electrons, against 0.64, and 0.87 for holes, against 0.92. Without silica, both were about twice as far off as predicting no change. Against internal photoemission, the conduction edges of insulators other than silica lay 0.5 eV too low on silicon, on average, and 0.5 eV too high on germanium. Barriers for holes were 0.7 eV too high on average, and Al₂O₃'s and HfO₂'s on silicon 0.9 to 2.3 eV too high. Nine of the alloy channels weren't compared, SiGe among them. The channel's gap, which the barrier for electrons subtracts, is unchecked, as are the density, the permittivity and the bonds.", "properties": {}}, "caveats": ["The potential feels no long-range field, and it sets where the ions near the interface end up, and so the interface's dipole. Melting eight pairs again in r²SCAN moved their mean barriers by up to 0.7 eV, and the standard errors leave that out.", "A stack has a gap if r²SCAN gives it over 0.3 eV at its one k-point. The others are averaged in, and the mean is unsound if they are the majority.", "By our own rule, a cell is partly crystallised if its cations' strongest Bragg peak is over half a perfect crystal's. Glassy ones have 0.15 to 0.4 of it, and some lie between.", "The hybrid's gaps of these glasses can miss those of real films by about 2 eV either way. Silica's is 9.9 eV against a measured 8.9 (Afanas'ev and Stesmans, 2000)."], "this_stack": {"electron_barrier_ev": 2.829, "hole_barrier_ev": 4.533, "r2scan_gap_at_one_k_point_ev": 0.838}, "mean_of_all_stacks": {"electron_barrier_ev": 3.503, "hole_barrier_ev": 3.859, "percent_with_a_gap": 100.0}, "partly_crystallised": false, "strongest_bragg_peak_of_the_cations": 0.174, "mean_atom_of_the_channel_faces": {"bonds_to_insulator_anions": 2.125, "bonds_to_insulator_cations": 0.0, "bonds_along_the_face": 0.0, "share_with_under_four_bonds": 0.0}, "largest_force_left_ev_angstrom": 0.06, "quench_ps": 13.8, "structure_from_learned_potential": {"lattice_angstrom": [[11.361, 0.0, 0.0], [0.0, 11.361, 0.0], [0.0, 0.0, 32.429]], "sites_fractional": [["Ge", 0.9977, 0.0115, 0.4292], ["Ge", 0.2116, 0.2168, 0.4314], ["Ge", 0.0368, 0.5284, 0.4365], ["Ge", 0.2449, 0.7389, 0.4331], ["Ge", 0.5296, 0.0371, 0.4387], ["Ge", 0.7568, 0.246, 0.4442], ["Ge", 0.5057, 0.5137, 0.441], ["Ge", 0.7319, 0.7102, 0.4444], ["Ge", 0.1259, 0.3779, 0.3919], ["Ge", 0.3761, 0.1239, 0.3944], ["Ge", 0.1224, 0.872, 0.3925], ["Ge", 0.3804, 0.623, 0.3923], ["Ge", 0.6291, 0.378, 0.3999], ["Ge", 0.8709, 0.1369, 0.3906], ["Ge", 0.6317, 0.873, 0.4011], ["Ge", 0.877, 0.6217, 0.3961], ["Ge", 0.0006, 0.2556, 0.3488], ["Ge", 0.2511, 0.998, 0.3506], ["Ge", 0.996, 0.7481, 0.3506], ["Ge", 0.2537, 0.5003, 0.3496], ["Ge", 0.5029, 0.2543, 0.3528], ["Ge", 0.7474, 0.9982, 0.352], ["Ge", 0.5055, 0.7553, 0.3524], ["Ge", 0.7503, 0.4979, 0.3524], ["Ge", 0.125, 0.125, 0.3065], ["Ge", 0.375, 0.375, 0.3065], ["Ge", 0.125, 0.625, 0.3065], ["Ge", 0.375, 0.875, 0.3065], ["Ge", 0.625, 0.125, 0.3065], ["Ge", 0.875, 0.375, 0.3065], ["Ge", 0.625, 0.625, 0.3065], ["Ge", 0.875, 0.875, 0.3065], ["Ge", 0.0, 0.0, 0.2627], ["Ge", 0.25, 0.25, 0.2627], ["Ge", 0.0, 0.5, 0.2627], ["Ge", 0.25, 0.75, 0.2627], ["Ge", 0.5, 0.0, 0.2627], ["Ge", 0.75, 0.25, 0.2627], ["Ge", 0.5, 0.5, 0.2627], ["Ge", 0.75, 0.75, 0.2627], ["Ge", 0.125, 0.375, 0.219], ["Ge", 0.375, 0.125, 0.219], ["Ge", 0.125, 0.875, 0.219], ["Ge", 0.375, 0.625, 0.219], ["Ge", 0.625, 0.375, 0.219], ["Ge", 0.875, 0.125, 0.219], ["Ge", 0.625, 0.875, 0.219], ["Ge", 0.875, 0.625, 0.219], ["Ge", 0.0, 0.25, 0.1752], ["Ge", 0.25, 0.0, 0.1752], ["Ge", 0.0, 0.75, 0.1752], ["Ge", 0.25, 0.5, 0.1752], ["Ge", 0.5, 0.25, 0.1752], ["Ge", 0.75, 0.0, 0.1752], ["Ge", 0.5, 0.75, 0.1752], ["Ge", 0.75, 0.5, 0.1752], ["Ge", 0.125, 0.125, 0.1314], ["Ge", 0.375, 0.375, 0.1314], ["Ge", 0.125, 0.625, 0.1314], ["Ge", 0.375, 0.875, 0.1314], ["Ge", 0.625, 0.125, 0.1314], ["Ge", 0.875, 0.375, 0.1314], ["Ge", 0.625, 0.625, 0.1314], ["Ge", 0.875, 0.875, 0.1314], ["Ge", 0.9983, 0.0001, 0.0854], ["Ge", 0.2503, 0.2506, 0.0859], ["Ge", 0.9997, 0.5052, 0.0868], ["Ge", 0.2375, 0.7614, 0.0879], ["Ge", 0.4996, 0.9994, 0.0849], ["Ge", 0.7515, 0.2503, 0.0877], ["Ge", 0.504, 0.4985, 0.0904], ["Ge", 0.76, 0.7431, 0.0855], ["Ge", 0.1288, 0.385, 0.044], ["Ge", 0.378, 0.1335, 0.0395], ["Ge", 0.1055, 0.8681, 0.0374], ["Ge", 0.3783, 0.6343, 0.0553], ["Ge", 0.6261, 0.3775, 0.0462], ["Ge", 0.8826, 0.137, 0.0423], ["Ge", 0.6356, 0.8711, 0.0441], ["Ge", 0.8912, 0.6301, 0.0371], ["Ge", 0.9838, 0.2916, 0.9981], ["Ge", 0.2157, 0.0298, 0.0028], ["Ge", 0.9832, 0.7569, 0.9739], ["Ge", 0.2845, 0.5005, 0.0095], ["Ge", 0.5261, 0.2496, 0.9961], ["Ge", 0.7304, 0.0272, 0.0043], ["Ge", 0.4866, 0.755, 0.006], ["Ge", 0.7601, 0.4866, 0.0017], ["O", 0.9226, 0.1332, 0.9305], ["O", 0.9047, 0.1684, 0.8236], ["Si", 0.71, 0.964, 0.7702], ["O", 0.0738, 0.4406, 0.8752], ["Si", 0.4743, 0.269, 0.6535], ["O", 0.3934, 0.428, 0.7324], ["O", 0.7102, 0.0061, 0.6223], ["O", 0.7642, 0.9777, 0.9538], ["O", 0.917, 0.5754, 0.6409], ["O", 0.1227, 0.9298, 0.5956], ["O", 0.8814, 0.6832, 0.7585], ["O", 0.8054, 0.6687, 0.5747], ["Hf", 0.7732, 0.6425, 0.9126], ["O", 0.6244, 0.5711, 0.7217], ["O", 0.5721, 0.9908, 0.7538], ["O", 0.4912, 0.3486, 0.8014], ["O", 0.4418, 0.5597, 0.8248], ["O", 0.6115, 0.6187, 0.4574], ["Si", 0.221, 0.9899, 0.5684], ["O", 0.9763, 0.8564, 0.7102], ["Si", 0.3241, 0.6517, 0.9387], ["O", 0.4226, 0.1169, 0.8403], ["O", 0.3543, 0.667, 0.5332], ["O", 0.3863, 0.9175, 0.7974], ["O", 0.4567, 0.3764, 0.8779], ["O", 0.9737, 0.3128, 0.6585], ["Hf", 0.8917, 0.4194, 0.6163], ["Hf", 0.5056, 0.4799, 0.9317], ["O", 0.763, 0.0901, 0.758], ["O", 0.2934, 0.7753, 0.9171], ["O", 0.5133, 0.8279, 0.5241], ["Si", 0.8931, 0.2219, 0.5342], ["O", 0.5403, 0.3897, 0.6663], ["O", 0.4393, 0.0954, 0.9293], ["O", 0.8968, 0.8591, 0.5418], ["O", 0.1808, 0.5011, 0.536], ["O", 0.6092, 0.569, 0.883], ["Hf", 0.6224, 0.7238, 0.7003], ["O", 0.9135, 0.8005, 0.6291], ["Si", 0.8761, 0.7201, 0.535], ["Hf", 0.1122, 0.1533, 0.924], ["O", 0.1722, 0.0738, 0.5309], ["O", 0.7018, 0.9569, 0.511], ["O", 0.2332, 0.6119, 0.9745], ["Hf", 0.3923, 0.9329, 0.9285], ["O", 0.7801, 0.1888, 0.6843], ["Si", 0.9716, 0.4194, 0.9103], ["O", 0.9133, 0.5355, 0.9279], ["O", 0.8736, 0.9106, 0.7837], ["Hf", 0.5766, 0.529, 0.6307], ["O", 0.0748, 0.7215, 0.9323], ["O", 0.2257, 0.9981, 0.9456], ["O", 0.3552, 0.5485, 0.9077], ["Si", 0.4495, 0.9249, 0.753], ["Hf", 0.379, 0.8348, 0.6721], ["O", 0.2765, 0.2279, 0.7582], ["Si", 0.9538, 0.282, 0.796], ["O", 0.7107, 0.683, 0.6481], ["O", 0.5846, 0.7385, 0.8241], ["O", 0.8819, 0.0804, 0.5382], ["Si", 0.2766, 0.2206, 0.6001], ["Si", 0.4092, 0.4216, 0.8325], ["O", 0.995, 0.9194, 0.9442], ["O", 0.8455, 0.3629, 0.9859], ["O", 0.1124, 0.1395, 0.6981], ["Si", 0.5708, 0.0309, 0.6179], ["O", 0.0036, 0.6585, 0.5307], ["O", 0.8359, 0.7472, 0.9565], ["O", 0.8381, 0.6325, 0.8544], ["O", 0.9018, 0.9569, 0.4682], ["O", 0.0798, 0.0369, 0.88], ["O", 0.5459, 0.3039, 0.9439], ["Hf", 0.8298, 0.1291, 0.6312], ["O", 0.4347, 0.4632, 0.4856], ["O", 0.2368, 0.2662, 0.4817], ["Si", 0.5738, 0.6009, 0.8357], ["O", 0.9204, 0.2493, 0.7486], ["Si", 0.0424, 0.52, 0.5293], ["Si", 0.8397, 0.6832, 0.6237], ["Hf", 0.8227, 0.1807, 0.8778], ["Hf", 0.5625, 0.4241, 0.7516], ["Hf", 0.3549, 0.4998, 0.5384], ["O", 0.9671, 0.4528, 0.564], ["O", 0.1896, 0.3541, 0.6965], ["O", 0.3911, 0.2293, 0.6916], ["Hf", 0.8326, 0.5673, 0.8015], ["O", 0.7996, 0.7086, 0.493], ["O", 0.8698, 0.3412, 0.8882], ["O", 0.6413, 0.1425, 0.4471], ["O", 0.4849, 0.6892, 0.6602], ["O", 0.7212, 0.4515, 0.6144], ["O", 0.6898, 0.3111, 0.7437], ["O", 0.1455, 0.632, 0.453], ["Hf", 0.9904, 0.978, 0.8279], ["O", 0.2697, 0.4105, 0.8294], ["O", 0.8533, 0.9922, 0.8779], ["O", 0.8519, 0.253, 0.5823], ["O", 0.4713, 0.5082, 0.5849], ["O", 0.4849, 0.0285, 0.4906], ["O", 0.4723, 0.8005, 0.7283], ["O", 0.6199, 0.1255, 0.9899], ["Hf", 0.4974, 0.2047, 0.8877], ["Si", 0.1586, 0.3483, 0.8508], ["O", 0.2892, 0.9458, 0.8718], ["Si", 0.6277, 0.8486, 0.8531], ["O", 0.9662, 0.0455, 0.6438], ["O", 0.6568, 0.1762, 0.8724], ["O", 0.6572, 0.5303, 0.8013], ["Si", 0.5647, 0.9613, 0.5252], ["O", 0.3061, 0.8914, 0.5489], ["O", 0.0297, 0.2526, 0.5243], ["Si", 0.882, 0.9908, 0.9275], ["O", 0.3863, 0.2972, 0.6155], ["O", 0.4115, 0.881, 0.9861], ["O", 0.7358, 0.8495, 0.7337], ["O", 0.1606, 0.2382, 0.6269], ["O", 0.2121, 0.834, 0.6662], ["Si", 0.3111, 0.3187, 0.7212], ["O", 0.1033, 0.1129, 0.4483], ["O", 0.0886, 0.2911, 0.8113], ["O", 0.3032, 0.0812, 0.596], ["O", 0.2011, 0.2513, 0.8846], ["O", 0.0391, 0.3261, 0.9441], ["O", 0.5571, 0.1633, 0.6372], ["O", 0.2507, 0.2803, 0.5555], ["O", 0.68, 0.9385, 0.8189], ["O", 0.3237, 0.815, 0.4719], ["O", 0.3468, 0.9742, 0.7217], ["O", 0.4032, 0.433, 0.9827], ["O", 0.9958, 0.4701, 0.4842], ["Si", 0.7871, 0.2109, 0.733], ["Si", 0.8447, 0.9632, 0.5142], ["O", 0.8084, 0.2666, 0.4963], ["O", 0.1101, 0.0229, 0.7867], ["O", 0.5039, 0.9139, 0.8706], ["Hf", 0.2075, 0.0791, 0.7427], ["Hf", 0.1323, 0.8617, 0.9004], ["O", 0.6763, 0.5344, 0.9567], ["Si", 0.3957, 0.9798, 0.842], ["Si", 0.8847, 0.8198, 0.7444], ["Hf", 0.0444, 0.8919, 0.6499], ["O", 0.4857, 0.9395, 0.6422], ["O", 0.054, 0.8295, 0.8481], ["O", 0.8949, 0.4091, 0.8031], ["O", 0.1266, 0.1553, 0.9869], ["Si", 0.3724, 0.7998, 0.5194], ["O", 0.4644, 0.6676, 0.958], ["O", 0.6956, 0.7994, 0.8918], ["Si", 0.1665, 0.2137, 0.5214], ["Si", 0.1021, 0.2624, 0.6716], ["O", 0.5448, 0.0273, 0.5686]]}, "structure_after_r2scan": {"lattice_angstrom": [[11.361, 0.0, 0.0], [0.0, 11.361, 0.0], [0.0, 0.0, 32.429]], "sites_fractional": [["Ge", 0.9998, 0.0088, 0.4291], ["Ge", 0.2169, 0.2168, 0.4347], ["Ge", 0.0356, 0.5246, 0.436], ["Ge", 0.2395, 0.7344, 0.4298], ["Ge", 0.522, 0.0256, 0.437], ["Ge", 0.746, 0.2349, 0.4426], ["Ge", 0.5073, 0.5069, 0.4365], ["Ge", 0.7288, 0.7, 0.4433], ["Ge", 0.1286, 0.3747, 0.3936], ["Ge", 0.3733, 0.1215, 0.3947], ["Ge", 0.1199, 0.8696, 0.3913], ["Ge", 0.3784, 0.6196, 0.3911], ["Ge", 0.6316, 0.3737, 0.3978], ["Ge", 0.8711, 0.1318, 0.3911], ["Ge", 0.6308, 0.8667, 0.4014], ["Ge", 0.8754, 0.6171, 0.3956], ["Ge", 0.0004, 0.2542, 0.3494], ["Ge", 0.2487, 0.9979, 0.35], ["Ge", 0.9935, 0.7458, 0.3496], ["Ge", 0.2515, 0.4974, 0.3489], ["Ge", 0.5013, 0.2512, 0.3521], ["Ge", 0.7458, 0.9954, 0.3518], ["Ge", 0.5043, 0.7528, 0.3515], ["Ge", 0.7503, 0.496, 0.3507], ["Ge", 0.125, 0.125, 0.3065], ["Ge", 0.375, 0.375, 0.3065], ["Ge", 0.125, 0.625, 0.3065], ["Ge", 0.375, 0.875, 0.3065], ["Ge", 0.625, 0.125, 0.3065], ["Ge", 0.875, 0.375, 0.3065], ["Ge", 0.625, 0.625, 0.3065], ["Ge", 0.875, 0.875, 0.3065], ["Ge", 0.0, 0.0, 0.2627], ["Ge", 0.25, 0.25, 0.2627], ["Ge", 0.0, 0.5, 0.2627], ["Ge", 0.25, 0.75, 0.2627], ["Ge", 0.5, 0.0, 0.2627], ["Ge", 0.75, 0.25, 0.2627], ["Ge", 0.5, 0.5, 0.2627], ["Ge", 0.75, 0.75, 0.2627], ["Ge", 0.125, 0.375, 0.219], ["Ge", 0.375, 0.125, 0.219], ["Ge", 0.125, 0.875, 0.219], ["Ge", 0.375, 0.625, 0.219], ["Ge", 0.625, 0.375, 0.219], ["Ge", 0.875, 0.125, 0.219], ["Ge", 0.625, 0.875, 0.219], ["Ge", 0.875, 0.625, 0.219], ["Ge", 0.0, 0.25, 0.1752], ["Ge", 0.25, 0.0, 0.1752], ["Ge", 0.0, 0.75, 0.1752], ["Ge", 0.25, 0.5, 0.1752], ["Ge", 0.5, 0.25, 0.1752], ["Ge", 0.75, 0.0, 0.1752], ["Ge", 0.5, 0.75, 0.1752], ["Ge", 0.75, 0.5, 0.1752], ["Ge", 0.125, 0.125, 0.1314], ["Ge", 0.375, 0.375, 0.1314], ["Ge", 0.125, 0.625, 0.1314], ["Ge", 0.375, 0.875, 0.1314], ["Ge", 0.625, 0.125, 0.1314], ["Ge", 0.875, 0.375, 0.1314], ["Ge", 0.625, 0.625, 0.1314], ["Ge", 0.875, 0.875, 0.1314], ["Ge", 0.9989, 0.9994, 0.0855], ["Ge", 0.2502, 0.2485, 0.086], ["Ge", 1.0, 0.5047, 0.0868], ["Ge", 0.2358, 0.7626, 0.0884], ["Ge", 0.4979, 0.9988, 0.085], ["Ge", 0.7506, 0.2502, 0.0876], ["Ge", 0.5026, 0.4995, 0.0913], ["Ge", 0.7584, 0.7439, 0.086], ["Ge", 0.1265, 0.3809, 0.0439], ["Ge", 0.3741, 0.1286, 0.0385], ["Ge", 0.1023, 0.865, 0.0364], ["Ge", 0.3746, 0.633, 0.0563], ["Ge", 0.6196, 0.3753, 0.0467], ["Ge", 0.8802, 0.1332, 0.0421], ["Ge", 0.6316, 0.8674, 0.0438], ["Ge", 0.8839, 0.6257, 0.0374], ["Ge", 0.9792, 0.2884, 0.9989], ["Ge", 0.2105, 0.0265, 0.0031], ["Ge", 0.9731, 0.7485, 0.9768], ["Ge", 0.2805, 0.4988, 0.0114], ["Ge", 0.5227, 0.2438, 0.9977], ["Ge", 0.7279, 0.0231, 0.005], ["Ge", 0.4795, 0.7532, 0.0068], ["Ge", 0.754, 0.4818, 0.0029], ["O", 0.9149, 0.1267, 0.93], ["O", 0.8977, 0.1582, 0.8222], ["Si", 0.7044, 0.95, 0.7671], ["O", 0.0629, 0.4319, 0.8737], ["Si", 0.4641, 0.2532, 0.6433], ["O", 0.401, 0.4031, 0.7301], ["O", 0.7034, 0.9828, 0.6263], ["O", 0.7563, 0.9729, 0.954], ["O", 0.9166, 0.5575, 0.6383], ["O", 0.1079, 0.9081, 0.5929], ["O", 0.8781, 0.6705, 0.7591], ["O", 0.8012, 0.6532, 0.5727], ["Hf", 0.766, 0.6361, 0.9131], ["O", 0.6193, 0.5556, 0.7236], ["O", 0.5662, 0.9767, 0.751], ["O", 0.4844, 0.3391, 0.8045], ["O", 0.434, 0.5511, 0.8261], ["O", 0.6047, 0.6146, 0.4573], ["Si", 0.2059, 0.9569, 0.5626], ["O", 0.9728, 0.8408, 0.7094], ["Si", 0.318, 0.6471, 0.9402], ["O", 0.4144, 0.1092, 0.8412], ["O", 0.3524, 0.6449, 0.515], ["O", 0.3809, 0.9118, 0.7956], ["O", 0.4445, 0.3696, 0.8801], ["O", 0.9885, 0.2967, 0.6539], ["Hf", 0.8938, 0.4002, 0.6142], ["Hf", 0.4982, 0.4738, 0.9335], ["O", 0.7595, 0.0729, 0.7518], ["O", 0.285, 0.7699, 0.9188], ["O", 0.5017, 0.8112, 0.5218], ["Si", 0.8685, 0.2, 0.5326], ["O", 0.523, 0.3789, 0.6525], ["O", 0.4333, 0.09, 0.93], ["O", 0.8936, 0.8417, 0.539], ["O", 0.1855, 0.4826, 0.5362], ["O", 0.6015, 0.5625, 0.8841], ["Hf", 0.6159, 0.7036, 0.6986], ["O", 0.9043, 0.7835, 0.6289], ["Si", 0.8766, 0.7017, 0.5333], ["Hf", 0.1021, 0.1448, 0.9242], ["O", 0.1527, 0.0363, 0.5247], ["O", 0.6953, 0.9248, 0.505], ["O", 0.2285, 0.6093, 0.9764], ["Hf", 0.3844, 0.9284, 0.9279], ["O", 0.7806, 0.1857, 0.6798], ["Si", 0.9634, 0.4109, 0.9098], ["O", 0.905, 0.5269, 0.9276], ["O", 0.8703, 0.8993, 0.7822], ["Hf", 0.5759, 0.5177, 0.6223], ["O", 0.0657, 0.715, 0.9353], ["O", 0.219, 0.9924, 0.9455], ["O", 0.3484, 0.5435, 0.9093], ["Si", 0.4436, 0.9106, 0.7508], ["Hf", 0.3724, 0.8186, 0.6703], ["O", 0.2886, 0.2025, 0.7547], ["Si", 0.9436, 0.272, 0.7943], ["O", 0.7073, 0.6612, 0.6467], ["O", 0.5767, 0.7291, 0.8239], ["O", 0.8446, 0.0605, 0.5419], ["Si", 0.2576, 0.1802, 0.5984], ["Si", 0.3998, 0.4138, 0.8344], ["O", 0.9859, 0.9131, 0.9457], ["O", 0.8405, 0.3586, 0.988], ["O", 0.0902, 0.1281, 0.7071], ["Si", 0.5672, 0.0115, 0.6159], ["O", 0.0053, 0.6408, 0.5333], ["O", 0.8272, 0.7397, 0.9574], ["O", 0.8304, 0.6221, 0.8545], ["O", 0.9034, 0.9617, 0.4694], ["O", 0.0707, 0.0251, 0.8809], ["O", 0.5373, 0.2977, 0.9452], ["Hf", 0.8226, 0.1081, 0.6283], ["O", 0.4343, 0.436, 0.4777], ["O", 0.2305, 0.2477, 0.4883], ["Si", 0.5665, 0.5924, 0.8367], ["O", 0.9085, 0.2428, 0.747], ["Si", 0.047, 0.5032, 0.5291], ["Si", 0.8355, 0.6635, 0.6218], ["Hf", 0.8152, 0.1716, 0.8766], ["Hf", 0.5605, 0.4092, 0.7548], ["Hf", 0.3581, 0.4844, 0.5297], ["O", 0.9737, 0.43, 0.5629], ["O", 0.194, 0.3322, 0.6955], ["O", 0.3949, 0.213, 0.6847], ["Hf", 0.8258, 0.5569, 0.802], ["O", 0.8077, 0.6839, 0.4902], ["O", 0.8617, 0.3307, 0.8886], ["O", 0.628, 0.1363, 0.4442], ["O", 0.4807, 0.6732, 0.6582], ["O", 0.7227, 0.4384, 0.6106], ["O", 0.6786, 0.2921, 0.742], ["O", 0.1391, 0.6333, 0.4529], ["Hf", 0.9834, 0.9644, 0.8286], ["O", 0.2609, 0.4023, 0.8294], ["O", 0.8457, 0.984, 0.878], ["O", 0.8446, 0.2381, 0.5813], ["O", 0.4731, 0.5022, 0.5753], ["O", 0.4819, 0.0158, 0.4897], ["O", 0.4679, 0.7846, 0.7271], ["O", 0.6196, 0.1238, 0.9913], ["Hf", 0.4895, 0.1983, 0.8881], ["Si", 0.1471, 0.3395, 0.849], ["O", 0.2826, 0.9351, 0.8709], ["Si", 0.6216, 0.8411, 0.8517], ["O", 0.9594, 0.029, 0.6439], ["O", 0.6491, 0.1704, 0.873], ["O", 0.6505, 0.5197, 0.8033], ["Si", 0.5612, 0.9405, 0.5219], ["O", 0.2845, 0.8492, 0.546], ["O", 0.0007, 0.2138, 0.5155], ["Si", 0.8745, 0.9842, 0.9278], ["O", 0.37, 0.2654, 0.6056], ["O", 0.408, 0.8784, 0.9855], ["O", 0.7309, 0.832, 0.7327], ["O", 0.179, 0.1696, 0.6387], ["O", 0.2063, 0.8176, 0.6638], ["Si", 0.3188, 0.2942, 0.7173], ["O", 0.1065, 0.11, 0.4477], ["O", 0.0797, 0.2859, 0.8082], ["O", 0.297, 0.0475, 0.5863], ["O", 0.1854, 0.2406, 0.8825], ["O", 0.0319, 0.3205, 0.9441], ["O", 0.5542, 0.1496, 0.6296], ["O", 0.1803, 0.238, 0.5625], ["O", 0.6748, 0.9282, 0.8164], ["O", 0.319, 0.8217, 0.4662], ["O", 0.3388, 0.9554, 0.7195], ["O", 0.3979, 0.4294, 0.9846], ["O", 0.0015, 0.4585, 0.4836], ["Si", 0.7804, 0.198, 0.7292], ["Si", 0.8357, 0.9457, 0.5127], ["O", 0.7812, 0.251, 0.497], ["O", 0.1106, 0.0106, 0.7909], ["O", 0.4983, 0.907, 0.8691], ["Hf", 0.2018, 0.0598, 0.7445], ["Hf", 0.1228, 0.8522, 0.9021], ["O", 0.6702, 0.5286, 0.9576], ["Si", 0.3883, 0.9716, 0.841], ["Si", 0.8804, 0.8058, 0.7436], ["Hf", 0.037, 0.8741, 0.6482], ["O", 0.4761, 0.9266, 0.6405], ["O", 0.0439, 0.8173, 0.85], ["O", 0.8808, 0.3961, 0.8036], ["O", 0.1213, 0.1507, 0.9869], ["Si", 0.3639, 0.7841, 0.512], ["O", 0.4586, 0.6633, 0.9591], ["O", 0.6906, 0.793, 0.8904], ["Si", 0.1384, 0.1785, 0.5192], ["Si", 0.1039, 0.2365, 0.6738], ["O", 0.5534, 0.0011, 0.5664]]}, "definitions": "The barrier for holes is the channel's valence edge less the insulator's, and that for electrons is the insulator's conduction edge less the channel's. By our own rule, the glass's valence edge passes over one filled level for every 20 anions, which in oxides usually puts it 0.2 to 0.7 eV under the highest, and with nitrogen can put it further. Its conduction edge passes over up to as many empty levels that are spread over fewer than ten atoms.", "run_times": ["r²SCAN and HSE06 on the channel's crystal in our DFT code (8 atoms): 44 s on 16 vCPUs (Intel Xeon).", "melt, quench and vibrations of the glass with PET-MAD, 6 runs (105 atoms): 2,410 to 2,754 s each on 4 vCPUs (AMD EPYC).", "r²SCAN relaxation of the glass in our DFT code, 6 runs (105 atoms): 123 to 707 s each on 16 vCPUs (AMD EPYC, Intel Xeon).", "levels of the glass in our DFT code, once with HSE06 and twice with dielectric-dependent PBE0, 6 runs (105 atoms): 325 to 522 s each on 16 vCPUs (AMD EPYC).", "melt and quench of the insulator on the channel with PET-MAD, 10 runs (239 atoms): 685 to 4,599 s each on 16 vCPUs (AMD EPYC, Intel Xeon).", "r²SCAN relaxation of the stack in our DFT code, 10 runs (239 atoms): 248 to 460 s each on 16 vCPUs (AMD EPYC, Intel Xeon)."]}